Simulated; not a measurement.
{"material": "amorphous Si₀.₆Zn₀.₄O₀.₉₇N₀.₄₂ on GaN", "family": "amorphous insulators on GaN and silicon carbide", "design": {"channel": "GaN", "host": "Si", "guest": "Zn", "share": 0.4, "nitrogen": 0.3}, "what": "one periodic stack of amorphous Si₀.₆Zn₀.₄O₀.₉₇N₀.₄₂ and GaN(0001), with two interfaces", "formula": "Ga120Zn23H18N146O61Si34", "method": "Quenched from the melt with the learned potential PET-MAD, and partly relaxed in r²SCAN with the channel's inner planes held. The barriers use this stack's line-up, HSE06 edges for the channel, and dielectric-dependent PBE0 edges for the vibrating glass. The channel is two mirrored halves, whose backs are capped with hydrogen and face each other across a gap.", "check_against_measurements": {"summary": "Barriers for holes were compared with 18 photoemission values from three groups, mostly of simple oxides on GaN. A change of insulator within one group's values was 0.63 eV off, against 1.03 eV for predicting no change, but among the metal oxides alone it was hardly better than predicting no change. Barriers for electrons failed the same check (1.6 eV off, no better than no change), and oxynitrides, the interface's own dipole and the other properties are unchecked.", "properties": {"barrier for holes": {"bar": "missed, with an error in a change of 0.63 eV, where 0.5 was allowed and predicting no change gives 1.03", "least_change_taken_as_resolved": "0.65 eV"}}, "failed": {"barrier for electrons": "an error in a change of 1.63 eV, against a bar of 0.50 and 1.60 for predicting no change"}}, "known_limit": "Against 12 measured cases on GaN and SiC, ten of this method's conduction edges were within about 0.8 eV, as often high as low. MgO's was about 3 eV too low, and that of an oxide of Al and Ti 1.5 eV too high. So a change in the barrier for electrons between insulators was no better than predicting none.", "caveats": ["By our own rule, a cell is partly crystallised if its cations' strongest Bragg peak is over half a perfect crystal's. Glassy ones have 0.15 to 0.4 of it, and some lie between.", "The hybrid's gaps of these glasses can miss those of real films by about 2 eV either way. Silica's is 9.9 eV against a measured 8.9 (Afanas'ev and Stesmans, 2000), and MgO's barriers on GaN are 2.3 eV for holes and 0.1 for electrons, against a measured 1.2 and 2.8 (Supardan and colleagues, 2019)."], "against_photoemission": "This very pair wasn't compared. In the check's SiO₂ on GaN, the barrier for holes is within 0.1 eV of the median of 2 series of measurements (whose values span 1.2 eV). Nitrogen moves the valence edge, and this design may miss by another amount.", "quench_ps": 14.1, "partly_crystallised": false, "strongest_bragg_peak_of_the_cations": 0.279, "barriers_ev": {"electrons": 2.383, "holes": -0.172}, "r2scan_gap_at_one_k_point_ev": 0.868, "largest_force_left_ev_angstrom": 0.457, "structure_from_learned_potential": {"lattice_angstrom": [[9.567, 5.524, 0.0], [-9.567, 5.524, 0.0], [0.0, 0.0, 47.806]], "sites_fractional": [["Ga", 0.005, 0.5034, 0.584], ["Ga", 0.1666, 0.8388, 0.5794], ["Ga", 0.007, 0.0103, 0.5888], ["Ga", 0.1698, 0.3393, 0.586], ["Ga", 0.3352, 0.6697, 0.5877], ["Ga", 0.3416, 0.1781, 0.59], ["Ga", 0.503, 0.5012, 0.5862], ["Ga", 0.6625, 0.8293, 0.5852], ["Ga", 0.5011, 0.0004, 0.5839], ["Ga", 0.6721, 0.333, 0.5846], ["Ga", 0.8296, 0.6678, 0.5891], ["Ga", 0.8388, 0.1673, 0.5875], ["N", 0.1726, 0.6743, 0.5725], ["N", 0.3342, 0.0081, 0.5736], ["N", 0.1761, 0.1752, 0.5745], ["N", 0.3337, 0.5041, 0.5733], ["N", 0.4967, 0.8329, 0.5726], ["N", 0.5058, 0.3359, 0.573], ["N", 0.6666, 0.6663, 0.5722], ["N", 0.833, 0.9989, 0.5743], ["N", 0.6723, 0.1649, 0.5726], ["N", 0.837, 0.5044, 0.5741], ["N", 0.9986, 0.8378, 0.5743], ["N", 0.0014, 0.3329, 0.5726], ["Ga", 0.1683, 0.6667, 0.5313], ["Ga", 0.3348, 0.0034, 0.5318], ["Ga", 0.1684, 0.1676, 0.5331], ["Ga", 0.3335, 0.5005, 0.5324], ["Ga", 0.4994, 0.8325, 0.5319], ["Ga", 0.5001, 0.3336, 0.5324], ["Ga", 0.6665, 0.6662, 0.5322], ["Ga", 0.8332, 1.0, 0.533], ["Ga", 0.6686, 0.1667, 0.5319], ["Ga", 0.8334, 0.5013, 0.5326], ["Ga", 0.997, 0.8337, 0.5324], ["Ga", 0.9998, 0.332, 0.532], ["N", 0.0, 0.5, 0.5192], ["N", 0.1667, 0.8333, 0.5192], ["N", 0.0, 0.0, 0.5192], ["N", 0.1667, 0.3333, 0.5192], ["N", 0.3333, 0.6667, 0.5192], ["N", 0.3333, 0.1667, 0.5192], ["N", 0.5, 0.5, 0.5192], ["N", 0.6667, 0.8333, 0.5192], ["N", 0.5, 0.0, 0.5192], ["N", 0.6667, 0.3333, 0.5192], ["N", 0.8333, 0.6667, 0.5192], ["N", 0.8333, 0.1667, 0.5192], ["Ga", 0.0, 0.5, 0.4782], ["Ga", 0.1667, 0.8333, 0.4782], ["Ga", 0.0, 0.0, 0.4782], ["Ga", 0.1667, 0.3333, 0.4782], ["Ga", 0.3333, 0.6667, 0.4782], ["Ga", 0.3333, 0.1667, 0.4782], ["Ga", 0.5, 0.5, 0.4782], ["Ga", 0.6667, 0.8333, 0.4782], ["Ga", 0.5, 0.0, 0.4782], ["Ga", 0.6667, 0.3333, 0.4782], ["Ga", 0.8333, 0.6667, 0.4782], ["Ga", 0.8333, 0.1667, 0.4782], ["N", 0.1667, 0.6667, 0.4649], ["N", 0.3333, 1.0, 0.4649], ["N", 0.1667, 0.1667, 0.4649], ["N", 0.3333, 0.5, 0.4649], ["N", 0.5, 0.8333, 0.4649], ["N", 0.5, 0.3333, 0.4649], ["N", 0.6667, 0.6667, 0.4649], ["N", 0.8333, 1.0, 0.4649], ["N", 0.6667, 0.1667, 0.4649], ["N", 0.8333, 0.5, 0.4649], ["N", 0.0, 0.8333, 0.4649], ["N", 1.0, 0.3333, 0.4649], ["Ga", 0.1667, 0.6667, 0.4239], ["Ga", 0.3333, 1.0, 0.4239], ["Ga", 0.1667, 0.1667, 0.4239], ["Ga", 0.3333, 0.5, 0.4239], ["Ga", 0.5, 0.8333, 0.4239], ["Ga", 0.5, 0.3333, 0.4239], ["Ga", 0.6667, 0.6667, 0.4239], ["Ga", 0.8333, 1.0, 0.4239], ["Ga", 0.6667, 0.1667, 0.4239], ["Ga", 0.8333, 0.5, 0.4239], ["Ga", 0.0, 0.8333, 0.4239], ["Ga", 1.0, 0.3333, 0.4239], ["N", 0.0, 0.5, 0.4105], ["N", 0.1667, 0.8333, 0.4105], ["N", 0.0, 0.0, 0.4105], ["N", 0.1667, 0.3333, 0.4105], ["N", 0.3333, 0.6667, 0.4105], ["N", 0.3333, 0.1667, 0.4105], ["N", 0.5, 0.5, 0.4105], ["N", 0.6667, 0.8333, 0.4105], ["N", 0.5, 0.0, 0.4105], ["N", 0.6667, 0.3333, 0.4105], ["N", 0.8333, 0.6667, 0.4105], ["N", 0.8333, 0.1667, 0.4105], ["Ga", 0.0, 0.5, 0.3696], ["Ga", 0.1667, 0.8333, 0.3696], ["Ga", 0.0, 0.0, 0.3696], ["Ga", 0.1667, 0.3333, 0.3696], ["Ga", 0.3333, 0.6667, 0.3696], ["Ga", 0.3333, 0.1667, 0.3696], ["Ga", 0.5, 0.5, 0.3696], ["Ga", 0.6667, 0.8333, 0.3696], ["Ga", 0.5, 0.0, 0.3696], ["Ga", 0.6667, 0.3333, 0.3696], ["Ga", 0.8333, 0.6667, 0.3696], ["Ga", 0.8333, 0.1667, 0.3696], ["N", 0.1667, 0.6667, 0.3562], ["N", 0.3333, 1.0, 0.3562], ["N", 0.1667, 0.1667, 0.3562], ["N", 0.3333, 0.5, 0.3562], ["N", 0.5, 0.8333, 0.3562], ["N", 0.5, 0.3333, 0.3562], ["N", 0.6667, 0.6667, 0.3562], ["N", 0.8333, 1.0, 0.3562], ["N", 0.6667, 0.1667, 0.3562], ["N", 0.8333, 0.5, 0.3562], ["N", 0.0, 0.8333, 0.3562], ["N", 1.0, 0.3333, 0.3562], ["H", 0.3333, 1.0, 0.3349], ["H", 0.1667, 0.1667, 0.3349], ["H", 0.3333, 0.5, 0.3349], ["H", 0.5, 0.8333, 0.3349], ["H", 0.6667, 0.6667, 0.3349], ["H", 0.6667, 0.1667, 0.3349], ["H", 0.8333, 0.5, 0.3349], ["H", 0.0, 0.8333, 0.3349], ["H", 1.0, 0.3333, 0.3349], ["Ga", 0.988, 0.4866, 0.9968], ["Ga", 0.1646, 0.8295, 0.0057], ["Ga", 0.0034, 0.0035, 0.0018], ["Ga", 0.166, 0.3378, 0.0026], ["Ga", 0.3388, 0.6729, 0.9987], ["Ga", 0.3264, 0.1568, 0.0014], ["Ga", 0.4934, 0.4898, 0.0009], ["Ga", 0.6727, 0.8312, 0.0018], ["Ga", 0.5037, 0.9971, 0.9987], ["Ga", 0.6639, 0.335, 0.9997], ["Ga", 0.8367, 0.6644, 0.9997], ["Ga", 0.8321, 0.1599, 0.0007], ["N", 0.1621, 0.6585, 0.0111], ["N", 0.3358, 0.9938, 0.0138], ["N", 0.1697, 0.172, 0.0146], ["N", 0.3377, 0.507, 0.0137], ["N", 0.5046, 0.8335, 0.0132], ["N", 0.4934, 0.3246, 0.0136], ["N", 0.6644, 0.6567, 0.0122], ["N", 0.8353, 0.9992, 0.0156], ["N", 0.666, 0.1668, 0.0118], ["N", 0.8319, 0.4965, 0.0137], ["N", 0.0009, 0.8346, 0.0143], ["N", 0.9952, 0.3295, 0.0135], ["Ga", 0.1657, 0.6634, 0.0541], ["Ga", 0.3352, 0.0003, 0.0551], ["Ga", 0.1671, 0.1675, 0.0551], ["Ga", 0.3348, 0.5017, 0.0546], ["Ga", 0.5005, 0.8336, 0.0542], ["Ga", 0.4997, 0.3324, 0.0546], ["Ga", 0.6666, 0.6651, 0.0541], ["Ga", 0.8338, 0.0005, 0.0554], ["Ga", 0.6668, 0.1669, 0.0537], ["Ga", 0.8335, 0.4994, 0.0541], ["Ga", 0.9989, 0.8334, 0.0553], ["Ga", 0.9987, 0.3329, 0.0544], ["N", 0.0, 0.5, 0.0677], ["N", 0.1667, 0.8333, 0.0677], ["N", 0.0, 0.0, 0.0677], ["N", 0.1667, 0.3333, 0.0677], ["N", 0.3333, 0.6667, 0.0677], ["N", 0.3333, 0.1667, 0.0677], ["N", 0.5, 0.5, 0.0677], ["N", 0.6667, 0.8333, 0.0677], ["N", 0.5, 0.0, 0.0677], ["N", 0.6667, 0.3333, 0.0677], ["N", 0.8333, 0.6667, 0.0677], ["N", 0.8333, 0.1667, 0.0677], ["Ga", 0.0, 0.5, 0.1087], ["Ga", 0.1667, 0.8333, 0.1087], ["Ga", 0.0, 0.0, 0.1087], ["Ga", 0.1667, 0.3333, 0.1087], ["Ga", 0.3333, 0.6667, 0.1087], ["Ga", 0.3333, 0.1667, 0.1087], ["Ga", 0.5, 0.5, 0.1087], ["Ga", 0.6667, 0.8333, 0.1087], ["Ga", 0.5, 0.0, 0.1087], ["Ga", 0.6667, 0.3333, 0.1087], ["Ga", 0.8333, 0.6667, 0.1087], ["Ga", 0.8333, 0.1667, 0.1087], ["N", 0.1667, 0.6667, 0.122], ["N", 0.3333, 1.0, 0.122], ["N", 0.1667, 0.1667, 0.122], ["N", 0.3333, 0.5, 0.122], ["N", 0.5, 0.8333, 0.122], ["N", 0.5, 0.3333, 0.122], ["N", 0.6667, 0.6667, 0.122], ["N", 0.8333, 1.0, 0.122], ["N", 0.6667, 0.1667, 0.122], ["N", 0.8333, 0.5, 0.122], ["N", 0.0, 0.8333, 0.122], ["N", 1.0, 0.3333, 0.122], ["Ga", 0.1667, 0.6667, 0.163], ["Ga", 0.3333, 1.0, 0.163], ["Ga", 0.1667, 0.1667, 0.163], ["Ga", 0.3333, 0.5, 0.163], ["Ga", 0.5, 0.8333, 0.163], ["Ga", 0.5, 0.3333, 0.163], ["Ga", 0.6667, 0.6667, 0.163], ["Ga", 0.8333, 1.0, 0.163], ["Ga", 0.6667, 0.1667, 0.163], ["Ga", 0.8333, 0.5, 0.163], ["Ga", 0.0, 0.8333, 0.163], ["Ga", 1.0, 0.3333, 0.163], ["N", 0.0, 0.5, 0.1764], ["N", 0.1667, 0.8333, 0.1764], ["N", 0.0, 0.0, 0.1764], ["N", 0.1667, 0.3333, 0.1764], ["N", 0.3333, 0.6667, 0.1764], ["N", 0.3333, 0.1667, 0.1764], ["N", 0.5, 0.5, 0.1764], ["N", 0.6667, 0.8333, 0.1764], ["N", 0.5, 0.0, 0.1764], ["N", 0.6667, 0.3333, 0.1764], ["N", 0.8333, 0.6667, 0.1764], ["N", 0.8333, 0.1667, 0.1764], ["Ga", 0.0, 0.5, 0.2173], ["Ga", 0.1667, 0.8333, 0.2173], ["Ga", 0.0, 0.0, 0.2173], ["Ga", 0.1667, 0.3333, 0.2173], ["Ga", 0.3333, 0.6667, 0.2173], ["Ga", 0.3333, 0.1667, 0.2173], ["Ga", 0.5, 0.5, 0.2173], ["Ga", 0.6667, 0.8333, 0.2173], ["Ga", 0.5, 0.0, 0.2173], ["Ga", 0.6667, 0.3333, 0.2173], ["Ga", 0.8333, 0.6667, 0.2173], ["Ga", 0.8333, 0.1667, 0.2173], ["N", 0.1667, 0.6667, 0.2307], ["N", 0.3333, 1.0, 0.2307], ["N", 0.1667, 0.1667, 0.2307], ["N", 0.3333, 0.5, 0.2307], ["N", 0.5, 0.8333, 0.2307], ["N", 0.5, 0.3333, 0.2307], ["N", 0.6667, 0.6667, 0.2307], ["N", 0.8333, 1.0, 0.2307], ["N", 0.6667, 0.1667, 0.2307], ["N", 0.8333, 0.5, 0.2307], ["N", 0.0, 0.8333, 0.2307], ["N", 1.0, 0.3333, 0.2307], ["H", 0.3333, 1.0, 0.252], ["H", 0.1667, 0.1667, 0.252], ["H", 0.3333, 0.5, 0.252], ["H", 0.5, 0.8333, 0.252], ["H", 0.6667, 0.6667, 0.252], ["H", 0.6667, 0.1667, 0.252], ["H", 0.8333, 0.5, 0.252], ["H", 0.0, 0.8333, 0.252], ["H", 1.0, 0.3333, 0.252], ["O", 0.6917, 0.9122, 0.8707], ["O", 0.7239, 0.8502, 0.9654], ["Si", 0.0188, 0.1791, 0.8618], ["O", 0.671, 0.819, 0.7189], ["N", 0.9923, 0.3615, 0.7435], ["O", 0.2079, 0.6587, 0.772], ["Si", 0.104, 0.8504, 0.8025], ["O", 0.78, 0.2764, 0.8523], ["N", 0.9443, 0.1129, 0.8304], ["Si", 0.9548, 0.6089, 0.9435], ["O", 0.6424, 0.9593, 0.8213], ["O", 0.4803, 0.005, 0.6225], ["Si", 0.5224, 0.5195, 0.688], ["O", 0.7847, 0.9245, 0.6704], ["O", 0.4558, 0.2388, 0.9232], ["O", 0.3611, 0.2707, 0.7786], ["O", 0.6135, 0.3051, 0.7736], ["Zn", 0.5629, 0.1259, 0.7592], ["O", 0.0952, 0.0985, 0.8731], ["O", 0.8972, 0.5347, 0.6552], ["Zn", 0.8546, 0.8675, 0.6391], ["Si", 0.9207, 0.7248, 0.71], ["N", 0.3608, 0.8969, 0.9126], ["N", 0.802, 0.1492, 0.7814], ["Zn", 0.3884, 0.8281, 0.6515], ["Si", 0.568, 0.8458, 0.8465], ["O", 0.2698, 0.0846, 0.9652], ["Si", 0.2769, 0.8262, 0.7606], ["O", 0.6281, 0.7225, 0.7676], ["Zn", 0.0744, 0.2773, 0.7185], ["O", 0.4272, 0.9424, 0.7705], ["O", 0.8218, 0.7062, 0.7367], ["N", 0.0063, 0.029, 0.9632], ["Zn", 0.8323, 0.2859, 0.9393], ["O", 0.1883, 0.4029, 0.9661], ["Si", 0.4968, 0.6499, 0.6378], ["Si", 0.2912, 0.3948, 0.9429], ["N", 0.401, 0.2111, 0.6296], ["Si", 0.6374, 0.8397, 0.6867], ["Zn", 0.8072, 0.2875, 0.6487], ["O", 0.0109, 0.8218, 0.8792], ["O", 0.9587, 0.7215, 0.8123], ["Si", 0.0292, 0.074, 0.8029], ["N", 0.7458, 0.5305, 0.8618], ["O", 0.5494, 0.1106, 0.8749], ["O", 0.3756, 0.097, 0.7096], ["O", 0.572, 0.1618, 0.6672], ["N", 0.0316, 0.4195, 0.8016], ["Si", 0.2591, 0.7441, 0.8406], ["Si", 0.6674, 0.6922, 0.738], ["Zn", 0.6612, 0.3509, 0.8408], ["Zn", 0.5475, 0.6452, 0.919], ["N", 0.1341, 0.0134, 0.8108], ["O", 0.1224, 0.5192, 0.6713], ["N", 0.809, 0.685, 0.6268], ["O", 0.8808, 0.1915, 0.6275], ["O", 0.8222, 0.6951, 0.6823], ["Si", 0.4034, 0.9649, 0.8793], ["Si", 0.2012, 0.5401, 0.7946], ["O", 0.4856, 0.2371, 0.823], ["O", 0.2754, 0.6286, 0.8228], ["N", 0.3714, 0.3728, 0.6778], ["Zn", 0.8159, 0.2221, 0.7245], ["N", 0.3357, 0.6494, 0.6307], ["Zn", 0.1737, 0.5583, 0.9423], ["Zn", 0.2127, 0.904, 0.7056], ["Si", 0.1515, 0.0859, 0.9442], ["O", 0.4384, 0.4182, 0.9604], ["N", 0.621, 0.1545, 0.7188], ["O", 0.038, 0.1962, 0.6749], ["N", 0.623, 0.454, 0.6681], ["Zn", 0.3846, 0.0567, 0.9346], ["O", 0.894, 0.5917, 0.9118], ["O", 0.034, 0.8921, 0.7056], ["O", 0.1263, 0.666, 0.8619], ["N", 0.303, 0.4813, 0.781], ["O", 0.5503, 0.9223, 0.6846], ["O", 0.343, 0.9319, 0.6748], ["Zn", 0.6556, 0.3252, 0.6978], ["Si", 0.8479, 0.9921, 0.952], ["Si", 0.971, 0.2886, 0.777], ["Zn", 0.9519, 0.0077, 0.6943], ["N", 0.5378, 0.67, 0.6729], ["O", 0.6687, 0.2832, 0.6224], ["Si", 0.5172, 0.1564, 0.6355], ["O", 0.5615, 0.5456, 0.721], ["Zn", 0.9436, 0.6762, 0.8506], ["O", 0.1213, 0.7101, 0.9374], ["Zn", 0.4912, 0.6014, 0.7933], ["N", 0.282, 0.0058, 0.8693], ["O", 0.3318, 0.5217, 0.9222], ["O", 0.2345, 0.8438, 0.8189], ["N", 0.0816, 0.2096, 0.7796], ["N", 0.9617, 0.4643, 0.9565], ["Si", 0.7095, 0.2158, 0.8823], ["O", 0.0558, 0.5159, 0.6201], ["O", 0.743, 0.1237, 0.905], ["O", 0.8628, 0.9532, 0.7922], ["N", 0.4175, 0.8443, 0.8571], ["O", 0.1457, 0.9912, 0.9181], ["Si", 0.5126, 0.3285, 0.7937], ["O", 0.8985, 0.0893, 0.7234], ["Si", 0.444, 0.8505, 0.9378], ["O", 0.3526, 0.716, 0.9597], ["O", 0.4989, 0.9875, 0.9597], ["O", 0.5764, 0.4881, 0.8056], ["Si", 0.1318, 0.9805, 0.8837], ["O", 0.7289, 0.3436, 0.9028], ["Zn", 0.3054, 0.0831, 0.8322], ["O", 0.5529, 0.7001, 0.835], ["Si", 0.1688, 0.5077, 0.6393], ["O", 0.6514, 0.3634, 0.962], ["Si", 0.7402, 0.5027, 0.8972], ["O", 0.8462, 0.9764, 0.918], ["O", 0.8893, 0.6772, 0.9635], ["Si", 0.489, 0.0455, 0.6943], ["N", 0.985, 0.6135, 0.7093], ["O", 0.1456, 0.8507, 0.7695], ["Si", 0.2512, 0.3192, 0.7689], ["Si", 0.4529, 0.3656, 0.6477], ["O", 0.611, 0.7944, 0.6225], ["N", 0.6197, 0.5169, 0.917], ["Si", 0.5473, 0.3788, 0.9397], ["O", 0.1531, 0.3495, 0.629], ["Si", 0.7856, 0.5914, 0.6554], ["O", 0.2451, 0.3003, 0.7341], ["Zn", 0.8069, 0.9949, 0.7559], ["N", 0.0311, 0.3197, 0.875], ["N", 0.564, 0.8281, 0.9201], ["Zn", 0.9934, 0.3826, 0.8407], ["Zn", 0.6483, 0.6007, 0.8408], ["Si", 0.975, 0.5121, 0.6824], ["O", 0.825, 0.1278, 0.9613], ["Zn", 0.3341, 0.2404, 0.7079], ["Si", 0.7969, 0.0491, 0.809], ["N", 0.0162, 0.0432, 0.6271], ["O", 0.2601, 0.7913, 0.7276], ["Zn", 0.0705, 0.5634, 0.74], ["N", 0.4762, 0.4964, 0.6252], ["Zn", 0.1419, 0.7541, 0.8982], ["Si", 0.7035, 0.9542, 0.9033], ["O", 0.8613, 0.3444, 0.6867], ["O", 0.2082, 0.2397, 0.9307], ["Si", 0.0196, 0.1833, 0.6415]]}, "structure_after_r2scan": {"lattice_angstrom": [[9.567, 5.524, 0.0], [-9.567, 5.524, 0.0], [0.0, 0.0, 47.806]], "sites_fractional": [["Ga", 0.0012, 0.5013, 0.5849], ["Ga", 0.1646, 0.8369, 0.5802], ["Ga", 0.0029, 0.0078, 0.59], ["Ga", 0.1668, 0.3374, 0.5873], ["Ga", 0.3317, 0.668, 0.5883], ["Ga", 0.34, 0.1761, 0.5912], ["Ga", 0.4998, 0.4988, 0.5867], ["Ga", 0.6596, 0.8273, 0.5856], ["Ga", 0.4991, 0.9989, 0.5851], ["Ga", 0.6689, 0.3303, 0.5859], ["Ga", 0.8261, 0.6637, 0.5903], ["Ga", 0.8346, 0.1662, 0.5889], ["N", 0.1697, 0.6721, 0.5726], ["N", 0.3323, 0.0068, 0.574], ["N", 0.1736, 0.1734, 0.5753], ["N", 0.3301, 0.5024, 0.5735], ["N", 0.4939, 0.8317, 0.5729], ["N", 0.5033, 0.334, 0.5734], ["N", 0.6646, 0.6645, 0.5725], ["N", 0.8298, 0.9982, 0.5746], ["N", 0.6694, 0.1629, 0.5729], ["N", 0.8338, 0.5014, 0.5742], ["N", 0.9958, 0.8356, 0.575], ["N", 0.9986, 0.3309, 0.5733], ["Ga", 0.1681, 0.6665, 0.5317], ["Ga", 0.3347, 0.0033, 0.5323], ["Ga", 0.1684, 0.1679, 0.5338], ["Ga", 0.3328, 0.5002, 0.5328], ["Ga", 0.499, 0.8325, 0.5324], ["Ga", 0.5, 0.3334, 0.5329], ["Ga", 0.6663, 0.6659, 0.5326], ["Ga", 0.8327, 0.0002, 0.5335], ["Ga", 0.6684, 0.1664, 0.5325], ["Ga", 0.8328, 0.5008, 0.5331], ["Ga", 0.9965, 0.8335, 0.533], ["Ga", 0.9996, 0.3318, 0.5326], ["N", 0.0, 0.5, 0.5192], ["N", 0.1667, 0.8333, 0.5192], ["N", 0.0, 0.0, 0.5192], ["N", 0.1667, 0.3333, 0.5192], ["N", 0.3333, 0.6667, 0.5192], ["N", 0.3333, 0.1667, 0.5192], ["N", 0.5, 0.5, 0.5192], ["N", 0.6667, 0.8333, 0.5192], ["N", 0.5, 0.0, 0.5192], ["N", 0.6667, 0.3333, 0.5192], ["N", 0.8333, 0.6667, 0.5192], ["N", 0.8333, 0.1667, 0.5192], ["Ga", 0.0, 0.5, 0.4782], ["Ga", 0.1667, 0.8333, 0.4782], ["Ga", 0.0, 0.0, 0.4782], ["Ga", 0.1667, 0.3333, 0.4782], ["Ga", 0.3333, 0.6667, 0.4782], ["Ga", 0.3333, 0.1667, 0.4782], ["Ga", 0.5, 0.5, 0.4782], ["Ga", 0.6667, 0.8333, 0.4782], ["Ga", 0.5, 0.0, 0.4782], ["Ga", 0.6667, 0.3333, 0.4782], ["Ga", 0.8333, 0.6667, 0.4782], ["Ga", 0.8333, 0.1667, 0.4782], ["N", 0.1667, 0.6667, 0.4649], ["N", 0.3333, 1.0, 0.4649], ["N", 0.1667, 0.1667, 0.4649], ["N", 0.3333, 0.5, 0.4649], ["N", 0.5, 0.8333, 0.4649], ["N", 0.5, 0.3333, 0.4649], ["N", 0.6667, 0.6667, 0.4649], ["N", 0.8333, 1.0, 0.4649], ["N", 0.6667, 0.1667, 0.4649], ["N", 0.8333, 0.5, 0.4649], ["N", 0.0, 0.8333, 0.4649], ["N", 1.0, 0.3333, 0.4649], ["Ga", 0.1667, 0.6667, 0.4239], ["Ga", 0.3333, 1.0, 0.4239], ["Ga", 0.1667, 0.1667, 0.4239], ["Ga", 0.3333, 0.5, 0.4239], ["Ga", 0.5, 0.8333, 0.4239], ["Ga", 0.5, 0.3333, 0.4239], ["Ga", 0.6667, 0.6667, 0.4239], ["Ga", 0.8333, 1.0, 0.4239], ["Ga", 0.6667, 0.1667, 0.4239], ["Ga", 0.8333, 0.5, 0.4239], ["Ga", 0.0, 0.8333, 0.4239], ["Ga", 1.0, 0.3333, 0.4239], ["N", 0.0, 0.5, 0.4105], ["N", 0.1667, 0.8333, 0.4105], ["N", 0.0, 0.0, 0.4105], ["N", 0.1667, 0.3333, 0.4105], ["N", 0.3333, 0.6667, 0.4105], ["N", 0.3333, 0.1667, 0.4105], ["N", 0.5, 0.5, 0.4105], ["N", 0.6667, 0.8333, 0.4105], ["N", 0.5, 0.0, 0.4105], ["N", 0.6667, 0.3333, 0.4105], ["N", 0.8333, 0.6667, 0.4105], ["N", 0.8333, 0.1667, 0.4105], ["Ga", 0.0, 0.5, 0.3696], ["Ga", 0.1667, 0.8333, 0.3696], ["Ga", 0.0, 0.0, 0.3696], ["Ga", 0.1667, 0.3333, 0.3696], ["Ga", 0.3333, 0.6667, 0.3696], ["Ga", 0.3333, 0.1667, 0.3696], ["Ga", 0.5, 0.5, 0.3696], ["Ga", 0.6667, 0.8333, 0.3696], ["Ga", 0.5, 0.0, 0.3696], ["Ga", 0.6667, 0.3333, 0.3696], ["Ga", 0.8333, 0.6667, 0.3696], ["Ga", 0.8333, 0.1667, 0.3696], ["N", 0.1667, 0.6667, 0.3562], ["N", 0.3333, 1.0, 0.3562], ["N", 0.1667, 0.1667, 0.3562], ["N", 0.3333, 0.5, 0.3562], ["N", 0.5, 0.8333, 0.3562], ["N", 0.5, 0.3333, 0.3562], ["N", 0.6667, 0.6667, 0.3562], ["N", 0.8333, 1.0, 0.3562], ["N", 0.6667, 0.1667, 0.3562], ["N", 0.8333, 0.5, 0.3562], ["N", 0.0, 0.8333, 0.3562], ["N", 1.0, 0.3333, 0.3562], ["H", 0.3333, 1.0, 0.3349], ["H", 0.1667, 0.1667, 0.3349], ["H", 0.3333, 0.5, 0.3349], ["H", 0.5, 0.8333, 0.3349], ["H", 0.6667, 0.6667, 0.3349], ["H", 0.6667, 0.1667, 0.3349], ["H", 0.8333, 0.5, 0.3349], ["H", 0.0, 0.8333, 0.3349], ["H", 1.0, 0.3333, 0.3349], ["Ga", 0.9915, 0.4869, 0.9947], ["Ga", 0.1544, 0.8257, 0.0019], ["Ga", 0.9999, 0.0039, 0.0013], ["Ga", 0.1659, 0.3356, 0.0019], ["Ga", 0.3365, 0.6736, 0.9986], ["Ga", 0.3241, 0.1516, 0.0008], ["Ga", 0.4951, 0.4927, 0.0006], ["Ga", 0.6737, 0.8329, 0.0013], ["Ga", 0.5025, 0.9968, 0.0001], ["Ga", 0.6677, 0.3443, 0.9993], ["Ga", 0.8391, 0.6605, 0.9971], ["Ga", 0.8323, 0.1645, 0.9983], ["N", 0.1614, 0.6599, 0.0109], ["N", 0.3309, 0.989, 0.0138], ["N", 0.1695, 0.1703, 0.0144], ["N", 0.3364, 0.5065, 0.0133], ["N", 0.5048, 0.8321, 0.0136], ["N", 0.4913, 0.3234, 0.0129], ["N", 0.668, 0.6588, 0.0116], ["N", 0.8338, 0.0037, 0.0151], ["N", 0.6669, 0.172, 0.0111], ["N", 0.8384, 0.4987, 0.0137], ["N", 0.9961, 0.8353, 0.0143], ["N", 0.9962, 0.3301, 0.0129], ["Ga", 0.1651, 0.6643, 0.0532], ["Ga", 0.3332, 0.9984, 0.0546], ["Ga", 0.167, 0.1673, 0.0547], ["Ga", 0.3342, 0.5017, 0.0542], ["Ga", 0.5005, 0.8328, 0.0542], ["Ga", 0.499, 0.3316, 0.0541], ["Ga", 0.6679, 0.6655, 0.0534], ["Ga", 0.8337, 0.0015, 0.0548], ["Ga", 0.6676, 0.1682, 0.0532], ["Ga", 0.8352, 0.5005, 0.0537], ["Ga", 0.9988, 0.8334, 0.0546], ["Ga", 0.9983, 0.3332, 0.0537], ["N", 0.0, 0.5, 0.0677], ["N", 0.1667, 0.8333, 0.0677], ["N", 0.0, 0.0, 0.0677], ["N", 0.1667, 0.3333, 0.0677], ["N", 0.3333, 0.6667, 0.0677], ["N", 0.3333, 0.1667, 0.0677], ["N", 0.5, 0.5, 0.0677], ["N", 0.6667, 0.8333, 0.0677], ["N", 0.5, 0.0, 0.0677], ["N", 0.6667, 0.3333, 0.0677], ["N", 0.8333, 0.6667, 0.0677], ["N", 0.8333, 0.1667, 0.0677], ["Ga", 0.0, 0.5, 0.1087], ["Ga", 0.1667, 0.8333, 0.1087], ["Ga", 0.0, 0.0, 0.1087], ["Ga", 0.1667, 0.3333, 0.1087], ["Ga", 0.3333, 0.6667, 0.1087], ["Ga", 0.3333, 0.1667, 0.1087], ["Ga", 0.5, 0.5, 0.1087], ["Ga", 0.6667, 0.8333, 0.1087], ["Ga", 0.5, 0.0, 0.1087], ["Ga", 0.6667, 0.3333, 0.1087], ["Ga", 0.8333, 0.6667, 0.1087], ["Ga", 0.8333, 0.1667, 0.1087], ["N", 0.1667, 0.6667, 0.122], ["N", 0.3333, 1.0, 0.122], ["N", 0.1667, 0.1667, 0.122], ["N", 0.3333, 0.5, 0.122], ["N", 0.5, 0.8333, 0.122], ["N", 0.5, 0.3333, 0.122], ["N", 0.6667, 0.6667, 0.122], ["N", 0.8333, 1.0, 0.122], ["N", 0.6667, 0.1667, 0.122], ["N", 0.8333, 0.5, 0.122], ["N", 0.0, 0.8333, 0.122], ["N", 1.0, 0.3333, 0.122], ["Ga", 0.1667, 0.6667, 0.163], ["Ga", 0.3333, 1.0, 0.163], ["Ga", 0.1667, 0.1667, 0.163], ["Ga", 0.3333, 0.5, 0.163], ["Ga", 0.5, 0.8333, 0.163], ["Ga", 0.5, 0.3333, 0.163], ["Ga", 0.6667, 0.6667, 0.163], ["Ga", 0.8333, 1.0, 0.163], ["Ga", 0.6667, 0.1667, 0.163], ["Ga", 0.8333, 0.5, 0.163], ["Ga", 0.0, 0.8333, 0.163], ["Ga", 1.0, 0.3333, 0.163], ["N", 0.0, 0.5, 0.1764], ["N", 0.1667, 0.8333, 0.1764], ["N", 0.0, 0.0, 0.1764], ["N", 0.1667, 0.3333, 0.1764], ["N", 0.3333, 0.6667, 0.1764], ["N", 0.3333, 0.1667, 0.1764], ["N", 0.5, 0.5, 0.1764], ["N", 0.6667, 0.8333, 0.1764], ["N", 0.5, 0.0, 0.1764], ["N", 0.6667, 0.3333, 0.1764], ["N", 0.8333, 0.6667, 0.1764], ["N", 0.8333, 0.1667, 0.1764], ["Ga", 0.0, 0.5, 0.2173], ["Ga", 0.1667, 0.8333, 0.2173], ["Ga", 0.0, 0.0, 0.2173], ["Ga", 0.1667, 0.3333, 0.2173], ["Ga", 0.3333, 0.6667, 0.2173], ["Ga", 0.3333, 0.1667, 0.2173], ["Ga", 0.5, 0.5, 0.2173], ["Ga", 0.6667, 0.8333, 0.2173], ["Ga", 0.5, 0.0, 0.2173], ["Ga", 0.6667, 0.3333, 0.2173], ["Ga", 0.8333, 0.6667, 0.2173], ["Ga", 0.8333, 0.1667, 0.2173], ["N", 0.1667, 0.6667, 0.2307], ["N", 0.3333, 1.0, 0.2307], ["N", 0.1667, 0.1667, 0.2307], ["N", 0.3333, 0.5, 0.2307], ["N", 0.5, 0.8333, 0.2307], ["N", 0.5, 0.3333, 0.2307], ["N", 0.6667, 0.6667, 0.2307], ["N", 0.8333, 1.0, 0.2307], ["N", 0.6667, 0.1667, 0.2307], ["N", 0.8333, 0.5, 0.2307], ["N", 0.0, 0.8333, 0.2307], ["N", 1.0, 0.3333, 0.2307], ["H", 0.3333, 1.0, 0.252], ["H", 0.1667, 0.1667, 0.252], ["H", 0.3333, 0.5, 0.252], ["H", 0.5, 0.8333, 0.252], ["H", 0.6667, 0.6667, 0.252], ["H", 0.6667, 0.1667, 0.252], ["H", 0.8333, 0.5, 0.252], ["H", 0.0, 0.8333, 0.252], ["H", 1.0, 0.3333, 0.252], ["O", 0.6684, 0.886, 0.8718], ["O", 0.7289, 0.8542, 0.9652], ["Si", 0.9946, 0.1806, 0.8687], ["O", 0.6699, 0.8093, 0.7176], ["N", 0.9602, 0.3561, 0.7467], ["O", 0.1988, 0.6748, 0.7667], ["Si", 0.1063, 0.874, 0.8006], ["O", 0.7651, 0.271, 0.8505], ["N", 0.9359, 0.1359, 0.8355], ["Si", 0.9681, 0.6045, 0.9405], ["O", 0.6282, 0.9704, 0.8261], ["O", 0.4752, 0.0002, 0.6235], ["Si", 0.5061, 0.5131, 0.6886], ["O", 0.7653, 0.9238, 0.6701], ["O", 0.495, 0.2553, 0.9366], ["O", 0.3452, 0.2783, 0.7776], ["O", 0.6021, 0.3029, 0.7818], ["Zn", 0.5852, 0.129, 0.7684], ["O", 0.0819, 0.1046, 0.8762], ["O", 0.8776, 0.5133, 0.6581], ["Zn", 0.8403, 0.8581, 0.6405], ["Si", 0.9112, 0.7188, 0.7104], ["N", 0.3757, 0.9171, 0.9151], ["N", 0.7828, 0.1621, 0.7869], ["Zn", 0.3808, 0.8279, 0.6529], ["Si", 0.5464, 0.8397, 0.8476], ["O", 0.2576, 0.0616, 0.9655], ["Si", 0.2936, 0.8531, 0.7608], ["O", 0.6332, 0.7397, 0.7669], ["Zn", 0.0367, 0.2705, 0.7209], ["O", 0.439, 0.9356, 0.7764], ["O", 0.8079, 0.6872, 0.7372], ["N", 0.0054, 0.0337, 0.9627], ["Zn", 0.9172, 0.2984, 0.9261], ["O", 0.1791, 0.3832, 0.9648], ["Si", 0.4868, 0.6438, 0.6378], ["Si", 0.2889, 0.3868, 0.9423], ["N", 0.396, 0.2054, 0.6308], ["Si", 0.6207, 0.8304, 0.687], ["Zn", 0.783, 0.2586, 0.6552], ["O", 0.9787, 0.8206, 0.8743], ["O", 0.9581, 0.7363, 0.8052], ["Si", 0.0155, 0.0884, 0.8071], ["N", 0.733, 0.5325, 0.8588], ["O", 0.524, 0.1118, 0.8724], ["O", 0.3674, 0.1191, 0.7059], ["O", 0.5805, 0.1568, 0.6678], ["N", 0.0263, 0.4381, 0.8034], ["Si", 0.2461, 0.7501, 0.8384], ["Si", 0.6594, 0.6856, 0.7378], ["Zn", 0.6544, 0.3492, 0.8359], ["Zn", 0.5352, 0.6422, 0.9169], ["N", 0.1204, 0.0251, 0.8129], ["O", 0.1186, 0.5202, 0.6718], ["N", 0.8025, 0.6743, 0.6281], ["O", 0.8702, 0.1884, 0.6289], ["O", 0.8126, 0.6858, 0.6829], ["Si", 0.3859, 0.9612, 0.8811], ["Si", 0.1913, 0.5557, 0.7916], ["O", 0.4555, 0.2549, 0.8266], ["O", 0.2797, 0.6572, 0.8173], ["N", 0.3539, 0.3729, 0.6772], ["Zn", 0.7854, 0.2151, 0.7268], ["N", 0.3292, 0.6483, 0.6308], ["Zn", 0.184, 0.5583, 0.9374], ["Zn", 0.194, 0.9327, 0.7004], ["Si", 0.1471, 0.0737, 0.9439], ["O", 0.442, 0.441, 0.9602], ["N", 0.5888, 0.1345, 0.7241], ["O", 0.0219, 0.1862, 0.6762], ["N", 0.6046, 0.4439, 0.6695], ["Zn", 0.4053, 0.0687, 0.9374], ["O", 0.8743, 0.5926, 0.9125], ["O", 0.0118, 0.8901, 0.7077], ["O", 0.0971, 0.6441, 0.8545], ["N", 0.2895, 0.4927, 0.7782], ["O", 0.5215, 0.8993, 0.6888], ["O", 0.3286, 0.9294, 0.6757], ["Zn", 0.5869, 0.2825, 0.6998], ["Si", 0.8475, 0.9971, 0.9509], ["Si", 0.952, 0.2965, 0.7805], ["Zn", 0.9203, 0.0035, 0.6975], ["N", 0.5267, 0.6638, 0.6728], ["O", 0.664, 0.2799, 0.6229], ["Si", 0.5159, 0.1532, 0.6374], ["O", 0.5431, 0.5394, 0.722], ["Zn", 0.9083, 0.6856, 0.8422], ["O", 0.1205, 0.6856, 0.9247], ["Zn", 0.4781, 0.6167, 0.7917], ["N", 0.2552, 0.9903, 0.8715], ["O", 0.3178, 0.5071, 0.9202], ["O", 0.2269, 0.8625, 0.8197], ["N", 0.0651, 0.2205, 0.7833], ["N", 0.9702, 0.4604, 0.954], ["Si", 0.6858, 0.2098, 0.8806], ["O", 0.0508, 0.522, 0.6209], ["O", 0.7119, 0.1081, 0.9019], ["O", 0.8468, 0.9677, 0.7984], ["N", 0.3945, 0.8358, 0.8589], ["O", 0.1103, 0.9679, 0.9182], ["Si", 0.488, 0.3325, 0.7955], ["O", 0.869, 0.0777, 0.7284], ["Si", 0.4417, 0.8523, 0.939], ["O", 0.3412, 0.7136, 0.9599], ["O", 0.5041, 0.9833, 0.9621], ["O", 0.5543, 0.497, 0.8042], ["Si", 0.1056, 0.9727, 0.8839], ["O", 0.7142, 0.3454, 0.8989], ["Zn", 0.2892, 0.0867, 0.8358], ["O", 0.5322, 0.6994, 0.8335], ["Si", 0.1608, 0.5072, 0.6398], ["O", 0.6831, 0.4585, 0.9677], ["Si", 0.7267, 0.501, 0.8945], ["O", 0.8369, 0.9814, 0.9167], ["O", 0.9641, 0.7004, 0.9664], ["Si", 0.4487, 0.004, 0.7043], ["N", 0.9929, 0.6228, 0.7093], ["O", 0.1706, 0.8908, 0.7686], ["Si", 0.2304, 0.3242, 0.7692], ["Si", 0.4404, 0.3597, 0.6483], ["O", 0.6054, 0.7864, 0.6225], ["N", 0.6053, 0.5157, 0.914], ["Si", 0.566, 0.4141, 0.9429], ["O", 0.141, 0.3463, 0.6297], ["Si", 0.7718, 0.5761, 0.6568], ["O", 0.2096, 0.2934, 0.7349], ["Zn", 0.7757, 0.9645, 0.7601], ["N", 0.9883, 0.3059, 0.8858], ["N", 0.5556, 0.8205, 0.9218], ["Zn", 0.9811, 0.4032, 0.8444], ["Zn", 0.6162, 0.5903, 0.8406], ["Si", 0.969, 0.5039, 0.6842], ["O", 0.8333, 0.1368, 0.9591], ["Zn", 0.2989, 0.2428, 0.708], ["Si", 0.783, 0.0657, 0.8143], ["N", 0.0039, 0.0369, 0.6281], ["O", 0.3224, 0.8816, 0.7267], ["Zn", 0.0313, 0.5507, 0.7431], ["N", 0.4656, 0.4898, 0.6251], ["Zn", 0.0746, 0.72, 0.889], ["Si", 0.6863, 0.9465, 0.9032], ["O", 0.8726, 0.3368, 0.6907], ["O", 0.2296, 0.2316, 0.9305], ["Si", 0.007, 0.1772, 0.6428]]}, "definitions": "The barrier for holes is the channel's valence edge less the insulator's, and that for electrons is the insulator's conduction edge less the channel's. By our own rule, the glass's valence edge passes over one filled level for every 20 anions, which in oxides usually puts it 0.2 to 0.7 eV under the highest, and with nitrogen can put it further. Its conduction edge passes over up to as many empty levels that are spread over fewer than ten atoms.", "run_times": ["r²SCAN and HSE06 on the channel's crystal (4 atoms): 11 s on 16 vCPUs (Intel Xeon).", "melt, quench and vibrations of the glass with PET-MAD, 6 runs (127 atoms): 2,992 to 5,861 s each on 4 vCPUs (AMD EPYC).", "r²SCAN relaxation of the glass in the DFT code, 6 runs (127 atoms): 244 to 773 s each on 16 vCPUs (AMD EPYC, Intel Xeon).", "levels of the glass in the DFT code, once with HSE06 and twice with dielectric-dependent PBE0, 6 runs (127 atoms): 293 to 656 s each on 16 vCPUs (AMD EPYC, Intel Xeon).", "melt and quench of the insulator on the channel with PET-MAD, 10 runs (312 atoms): 905 to 1,688 s each on 16 vCPUs (AMD EPYC, Intel Xeon).", "r²SCAN relaxation of the stack in the DFT code, 10 runs (402 atoms): 441 to 1,373 s each on 16 vCPUs (AMD EPYC, Intel Xeon)."]}